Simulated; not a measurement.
{"formula": "C10H15N9Zn", "space_group": "P-1", "property": "band gap", "method": {"name": "HSE06, without phonons or spin–orbit coupling, but for the values that name the coupling", "program": "dft", "known_error": ""}, "notes": ["HSE06's band edges were sought on its k-mesh, at points where the ground state's bands lie at or near their edges, and where its own levels pointed to a narrower gap. So a place that symmetry doesn't fix is usually taken from those bands, and is only rough.", "Coordinates of k are in the reciprocal axes of the conventional cell.", "The remaining notes are on the crystal's structure and ground state.", "r²SCAN makes azides too stable beside N₂. So an azide can seem stable though the real one would release energy by giving off N₂."], "structure": {"cell": {"a": 7.035, "b": 9.254, "c": 11.385, "alpha": 70.69, "beta": 73.88, "gamma": 71.43}, "sites": [["Zn", "2i", 0.2208, 0.1031, 0.2691], ["C", "2i", 0.0286, 0.2212, 0.8989], ["C", "2i", 0.0176, 0.5963, 0.6785], ["C", "2i", 0.0609, 0.0075, 0.8159], ["C", "2i", 0.0838, 0.2082, 0.5123], ["C", "2i", 0.151, 0.0885, 0.8591], ["C", "2i", 0.1787, 0.8657, 0.7735], ["C", "2i", 0.1856, 0.666, 0.6794], ["C", "2i", 0.1781, 0.7343, 0.1042], ["C", "2i", 0.256, 0.8222, 0.149], ["C", "2i", 0.3229, 0.3445, 0.3598], ["N", "2i", 0.0887, 0.8057, 0.7257], ["N", "2i", 0.1492, 0.2801, 0.377], ["N", "2i", 0.1392, 0.9477, 0.1893], ["N", "2i", 0.3031, 0.4491, 0.961], ["N", "2i", 0.3418, 0.33, 0.0369], ["N", "2i", 0.3911, 0.2058, 0.1111], ["N", "2i", 0.4001, 0.9386, 0.3807], ["N", "2i", 0.4739, 0.8067, 0.3696], ["N", "2i", 0.4517, 0.322, 0.6365], ["H", "2i", 0.0354, 0.8513, 0.4735], ["H", "2i", 0.0481, 0.4579, 0.2239], ["H", "2i", 0.0248, 0.2976, 0.5662], ["H", "2i", 0.0928, 0.289, 0.9324], ["H", "2i", 0.0826, 0.5036, 0.6281], ["H", "2i", 0.2152, 0.1207, 0.5478], ["H", "2i", 0.2726, 0.7006, 0.5834], ["H", "2i", 0.2837, 0.4369, 0.4092], ["H", "2i", 0.2788, 0.634, 0.0707], ["H", "2i", 0.3122, 0.0451, 0.8629], ["H", "2i", 0.2906, 0.578, 0.7383], ["H", "2i", 0.3373, 0.8177, 0.7856], ["H", "2i", 0.376, 0.3942, 0.259], ["H", "2i", 0.4168, 0.7903, 0.1527], ["H", "2i", 0.445, 0.2482, 0.3984]], "relaxed_in": "r²SCAN+rVV10", "starting_structure": "a measured one from the Crystallography Open Database"}, "values": {"band_gap_eV": 3.17, "gap_type": "indirect, but nearly direct", "valence_top_at": "zone-boundary point k = (0.5, 0.5, 0.5)", "conduction_bottom_at": "zone-boundary point k = (0.5, 0, 0)", "least_direct_gap_eV": 3.19, "least_direct_gap_at": "near k = (0.37, 0.11, 0.01)", "band_gap_with_spin_orbit_eV": 3.17}, "ground_state": {"method": "r²SCAN+rVV10", "program": "dft", "energy_above_hull_meV_per_atom": 258, "band_gap_eV": 2.19, "magnetic_order": "none"}, "notes_on_the_results": {"notes": ["Spin–orbit coupling doesn't change the gap in r²SCAN on this structure, and so is taken not to change HSE06's.", "The remaining notes are on the crystal's structure and ground state.", "Its volume ends 8% smaller than in the measured structure from which it began. The calculation leaves out thermal and zero-point expansion."]}, "run_times": {"this_property": ["HSE06 single point with band energies (70 atoms, 18 k-points, bands at 8 k-points): 81 s on 32 vCPUs (Intel Xeon).", "r²SCAN single point, 2 runs (70 atoms): 9 s (18 k-points) and 49 s (72 k-points) on 16 vCPUs (Intel Xeon).", "r²SCAN single point with band energies, 3 runs (70 atoms, 18 k-points): from 19 s (bands at 15 k-points) to 57 s (bands at 96 k-points) on 16 vCPUs (Intel Xeon), summing to 1.9 min.", "r²SCAN+SOC single point with band energies (70 atoms, 18 k-points, with a search for the band edges over many further k-points): 45 s on 16 vCPUs (AMD EPYC).", "Together these used 1.7 vCPU-hours.", "Of these, the runs added for a study of the band edges with spin–orbit coupling (methods run: r²SCAN, r²SCAN+SOC) used 57 vCPU-minutes.", "A calculation may also rest on runs that weren't added for it."]}}